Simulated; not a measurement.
{"formula": "Sc3AuZn2", "space_group": "P-3m1", "property": "optical response and colour of a metal", "method": {"name": "r²SCAN", "program": "dft", "known_error": "In our tests on 21 metals, its reflectance near 633 nm missed the measured one by 4 percentage points in the median, but by 19 to 28 in copper, TiN and AuAl₂, and in an earlier test by 38 in VN."}, "notes": ["The spectrum is that of independent particles, without local fields or spin–orbit coupling. The free electrons' damping isn't calculated, but taken as 0.1 eV. The transitions between bands are smeared by 0.1 eV, and their lifetimes, which would smooth peaks and dips, are left out.", "A reflectance is a flat surface's at normal incidence, and the colour is that of its mirror reflection in daylight. They and ε are means over polarisations. The film is free-standing and has that mean ε, and the sunlight is AM1.5G. The sphere is far smaller than the wavelength, and a value for a range is a mean over photon energy.", "The lowest plasmon is taken as the first energy at which ε₁ rises through zero with an ε₂ under 2, or under 5 if that zero is sharp. The strongest peak of energy loss can lie far higher. Over 8 eV ε₁ often grazes zero, so the plasmon can be many eV wide, and another zero could have counted. Its energy hasn't been tested against measurement."], "values": {"unscreened_plasma_energy_of_free_electrons_eV": 4.28, "least_unscreened_plasma_energy_over_polarisations_eV": 3.78, "polarisation_of_plasmon_and_onset": "across c", "lowest_plasmon_eV": 13.42, "interband_onset_eV": null, "reflectance_percent": {"450 nm": 41, "550 nm": 44, "633 nm": 47, "650 nm": 48}, "permittivity_at_633_nm": {"ε1": -0.02, "ε2": 13}, "interband_ε2": {"0.5 eV": 59, "0.75 eV": 23, "1 eV": 12, "1.25 eV": 12, "1.5 eV": 15, "2 eV": 13, "3 eV": 10, "5 eV": 6.9}, "plasmonic_quality_−ε1/ε2_at_633_nm": 0.0, "colour_CIELAB": {"L*": 73, "a*": 1, "b*": 4, "C*": 4}, "sunlight_absorbed_by_an_opaque_piece_percent": 47, "daylight_through_a_10_nm_film_percent": 35, "width_of_hyperbolic_range_eV": 0.0, "absorption_of_a_small_sphere_in_water_um2_per_um3": {"400 to 700 nm": 20, "700 to 1350 nm": 8.9}, "mean_interband_ε2_from_800_to_2500_nm": 20}, "structure": {"cell": {"a": 4.735, "c": 5.799}, "sites": [["Sc", "1a", 0, 0, 0], ["Sc", "2d", "1/3", "2/3", 0.3354], ["Au", "1b", 0, 0, 0.5], ["Zn", "2d", "1/3", "2/3", 0.8478]], "relaxed_in": "r²SCAN", "starting_structure": "a calculated one from the Alexandria database"}, "ground_state": {"method": "r²SCAN", "program": "dft", "energy_above_hull_meV_per_atom": 5, "magnetic_order": "none"}, "notes_on_the_results": {"notes": ["The free electrons' plasma energy is 4.28 eV (4.5 across c and 3.8 along c). The plasmon is given for light polarised across c, where the crystal conducts best. That polarisation's ε₁ first rises through zero at 1.29 eV, but with an ε₂ of 13 that is too damped to count as a plasmon. The lowest zero that is sharp, or has little loss, is the plasmon at 13.42 eV.", "Up to 8 eV, the mean ε₂ of the transitions between bands has local peaks of 16 at 1.6 eV and 12 at 5.8 eV. For light polarised across c, the ε₂ of the transitions between bands is already over 1 at 0.3 eV, the lowest energy that is looked at, so no onset is given. A clear window, in which it stays under 1 just above the plasmon, is looked for only where the plasmon lies under 5 eV.", "At 633 nm, by axis, ε is 0.33 + 14i across c and −0.71 + 12i along c.", "Between 0.5 and 5 eV, a small sphere of it in water absorbs with its most prominent peak at 4.80 eV, where its cross-section for each volume is 57 μm² per μm³ and ε is −0.06 + 7.0i for the polarisation that absorbs most. The sphere's plasmon needs ε₁ near −3.5 and a small ε₂.", "From 1.29 eV to 2.04 eV, ε₁ is negative for one polarisation and positive for another, and that is the widest of several such stretches. But to count as hyperbolic it has to be larger in size than ε₂ in both, and no such range is 0.05 eV wide. Within that stretch it comes nearest at 1.58 eV, where ε is 1.5 + 16i across c and −1.6 + 17i along c."]}, "run_times": {"this_property": ["r²SCAN single point with independent-particle optics (6 atoms, 486 k-points, 49 empty bands): 25 min on 4 vCPUs (AMD EPYC)."]}}